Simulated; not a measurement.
{"formula": "Mn3Sn", "space_group": "P6_3/mmc", "property": "sound speeds, the Debye temperature, and rough estimates of the thermal conductivity", "method": {"name": "Christoffel's equation for sound, starting from the crystal as relaxed in LAK", "program": "VASP 6.6.1", "in_general": "The elastic constants, from strained cells in the ground state's own method, give the speeds and the Debye temperature. Cahill's model gives the conductivity of a glass, and Slack's formula a rough one for the crystal, with no scattering calculated and the anharmonicity guessed from Poisson's ratio. In our test on 51 measured crystals, with r²SCAN's elastic constants, Slack's was typically off by a factor of 2.6, either way. The ground state's own program gives the stresses. Our own scripts fit the elastic constants to them, and apply the published formulas.", "caveats": ["Real crystals have a little extra Mn on the Sn sites. This is the ideal Mn₃Sn."]}, "structure": {"cell": {"a": 5.944, "c": 4.699}, "sites": [["Mn", "6h", 0.838, 0.676, 0.25], ["Sn", "2c", "1/3", "2/3", 0.25]], "relaxed_in": "LAK", "starting_structure": "a measured one from the Crystallography Open Database"}, "values": {"longitudinal_sound_speed_of_a_polycrystal_in_km/s": null, "shear_sound_speed_of_a_polycrystal_in_km/s": null, "Debye_mean_of_the_sound_speeds_in_km/s": null, "highest_sound_speed_in_any_direction_in_km/s": null, "lowest_sound_speed_in_any_direction_in_km/s": null, "acoustic_impedance_of_a_polycrystal_in_MRayl": null, "Debye_temperature_from_the_elastic_constants_in_K": null, "least_lattice_thermal_conductivity_at_300_K_by_Cahill's_model_in_W/(m_K)": null, "lattice_thermal_conductivity_at_300_K_by_Slack's_formula_in_W/(m_K)": null}, "notes_on_the_results": {"notes": ["Sound, from the elastic constants by VASP's LAK: not settled, since a strained cell's calculation failed."]}, "run_times": {"this_calculation": ["The learned potential PET-OMat, finite-difference Hessian to precondition DFT's relaxation, 2 runs (16 atoms): 10 to 15 s each on 4 vCPUs (Intel Xeon).", "VASP, LAK relaxation in a fixed cell for the elastic constants (16 atoms, 720 k-points, spin-polarised, 6 steps): 9.6 h on 32 vCPUs (AMD EPYC).", "VASP, LAK relaxation in a fixed cell for the elastic constants, unfinished (16 atoms, 720 k-points, spin-polarised): 10 h on 32 vCPUs (AMD EPYC).", "Together these used 628 vCPU-hours."]}}